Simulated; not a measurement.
{"step": "RuOF4* → RuOF3* + F*", "covered_by": "Si*, 12 in the cell, or 11.8 a nm²", "face": "Ru(0001)", "about": "Part of a network of reactions for the thermal atomic layer deposition of Ru on itself. The slab was cut from the crystal at rev-vdW-DF2's lattice (a = 2.711, c = 4.276 Å), and is 6.4 Å thick, with its lowest 50% of atoms held. In rev-vdW-DF2's tests of this slab with Cl, CO and an adatom, a finer k-mesh than the energies' moved an energy of adsorption by up to 0.01 eV (0.5%), a wider cell (where the site was the same) by 0.01 eV (0.6%), and more held layers by 0.07 eV (3.3%), where the percentages are of those energies' mean size.", "method": "Plane-wave PAW DFT in our DFT code. rev-vdW-DF2 made the structures and vibrations, from starts that learned potentials proposed, and r²SCAN+rVV10, optB88-vdW and RPBE are single points on those structures. optB88-vdW is close kin to rev-vdW-DF2, so their agreement shows little. RPBE has no dispersion, so it binds large fragments too weakly, to the slab and to each other. A star marks what is adsorbed. Energies are electronic, with no zero-point energy unless they say so. PET-MAD ran with D3 dispersion. The slab is Ru64, with its lowest 32 atoms held, in a cell of 1.02 nm² by 25 Å, with a dipole correction. Its k-mesh is 2×2 shifted for structures and 3×3 shifted for energies, which are extrapolated from a Gaussian smearing of 0.2 eV. Each energy had a search for lower electronic states. rev-vdW-DF2's also tested for a magnet, and the other methods have spin only where it found one. In a bond or a structure the slab's atoms are marked (s) and the layer's (l), and z is from the slab's highest atom under the layer alone. Atoms count as bonded within 1.22 times the sum of their covalent radii plus 0.1 Å, and hollows of different stacking aren't told apart. Wavenumbers are with the slab held still, so by the reduced mass the stretch of a bond to one of its atoms is too low, by up to about half where that atom is much the lighter. The layer is held still too, so the stretch of a heavy atom's bond to one of its light atoms can be several times too low. The layer serves as the surface. Its atoms stay near their places in the lowest arrangement found in which all touch the slab, and none of the slab's moves by over about 1.8 Å. Each energy is taken against that layer alone. Whatever the equation names is added to the whole layer. Whether such a layer would form, or last at a process's temperature, isn't tested here. Each reactant and product is at its lowest found, in a cell of its own with the whole layer.", "the_layer_alone_in_rev-vdW-DF2": {"copies_by_their_bonds": {"Si to 3 Ru": 12}, "contacts_of_bonding_length_between_copies": {"Si–Si": 16}}, "search": "The learned potential PET-MAD began 18 scans and 40 guesses with the bonds half made, and refined the lowest. DFT tried 3 of its lowest paths, and a lower one may exist. Moves between sites are taken to be faster than the step.", "known_errors": ["Against 15 barriers of small molecules on Ru, Rh, Ir and NiAl, derived from measurements (three are those of functionals that match molecular beams, one of them RPBE), the mean absolute error was 0.41 eV (46% of the mean size) in rev-vdW-DF2, 0.50 (55%) in r²SCAN+rVV10, 0.35 (39%) in optB88-vdW and 0.16 (18%) in RPBE. On average rev-vdW-DF2 put the 7 from the gas 0.56 eV (77%) too low, the 5 splittings on the surface 0.29 eV (31%) too low and the 3 recombinations 0.28 eV (22%) too high. In rev-vdW-DF2, 29 differences between them of over 0.2 eV (0.87 on average) were 58% off, and 86% had the right sign. So rev-vdW-DF2 missed our pass mark (0.2 eV and 25%, with differences under 50% off and 85% right in sign). RPBE met it. Trends between faces are barely tested. No measured case had a halogen, a precursor or a large ligand, or was on Mo or a silicide.", "In all 26 whole reactions that were checked against tabulated enthalpies (of metal halides, carbonyls and RuO₄), all four methods put the way from the gaseous precursor to the film too far uphill, by a mean 1.6 to 1.9 eV a molecule (47% to 57% of the mean size). Their spread doesn't show this error, and how it's shared among the steps is unknown.", "That check is of clean faces. Among spectators only two values were checked, water's binding among O on Ru and CO's barrier to burning among O on Rh (with 0.44 of a layer, against the measured 0.5), and the mean absolute error was 0.18 eV (20% of the mean size) in rev-vdW-DF2, 0.33 (37%) in r²SCAN+rVV10, 0.18 (21%) in optB88-vdW and 0.27 (30%) in RPBE. These are too few for a pass.", "A lower arrangement may exist. A fragment that is no step's reactant has seldom had such a start.", "Of 161 random states and tops on covered faces, a search twice as long from another seed found one lower by over 0.1 eV for 29 (18%), by 1.12 eV at most, and only a higher one for 25. It found one for 1 of the 2 that had none.", "In 14 random cases with no spin in the narrower cells, VASP's r²SCAN+rVV10 gave the saddles' heights over their two ends within 0.008 eV of this program's on average (1.0% of their mean size), and 0.04 eV at worst."], "outcome": "The top is a saddle that was converged on DFT's forces, with a negative curvature along its mode. DFT relaxations from its two sides gave the structures before and after it. Those could stop at 0.05 eV/Å, so either may be a shelf and no true minimum.", "top_above_the_reactants_eV": {"covered": {"rev-vdW-DF2": 0.06, "r²SCAN+rVV10": 0.09, "optB88-vdW": 0.06, "RPBE": 0.01, "range": "0.08 eV, of values near zero (0.03 eV without RPBE)"}, "clean": {"rev-vdW-DF2": 0.25, "r²SCAN+rVV10": 0.31, "optB88-vdW": 0.24, "RPBE": 0.14}}, "top_above_the_free_molecule_eV": {"covered": {"rev-vdW-DF2": -6.89, "r²SCAN+rVV10": -8.17, "optB88-vdW": -6.95, "RPBE": -5.78, "range": "2.39 eV, 34% of their mean size (1.28 eV without RPBE)", "signs": "agree"}, "clean": {"rev-vdW-DF2": -4.36, "r²SCAN+rVV10": -5.1, "optB88-vdW": -4.45, "RPBE": -2.84}}, "rise_of_the_top_from_the_clean_face_eV": {"rev-vdW-DF2": -2.53, "r²SCAN+rVV10": -3.08, "optB88-vdW": -2.5, "RPBE": -2.93, "range": "0.58 eV, 21% of their mean size (0.58 eV without RPBE)", "signs": "agree"}, "rates": {"about": "By transition-state theory, at kT/h over the highest in free energy of the top and the two sides, with no tunnelling, diffusion or count of equivalent paths. Where two fragments meet, a constant is per site, and is to be multiplied by both coverages. The adsorbate's atoms vibrate harmonically on a rigid slab, with imaginary modes and those under 50 cm⁻¹ raised to that, which understates the entropy of what is loosely bound. They leave out the layer's own vibrations and the entropy of its arrangements. The products apart have no energy here, so no rise to them is counted.", "°C": [200, 300, 400], "forward": {"rev-vdW-DF2_zero_point_change_to_the_top_eV": -0.03, "rev-vdW-DF2_prefactor_over_the_top_at_300_°C_per_s": "1.0e+13", "log10_rate_constant_per_s": {"rev-vdW-DF2": [12.6, 12.7, 12.8], "r²SCAN+rVV10": [12.2, 12.4, 12.5], "optB88-vdW": [12.6, 12.7, 12.8], "RPBE": [13.0, 13.1, 13.1], "range": [0.8, 0.7, 0.6], "range_without_RPBE": [0.4, 0.3, 0.3]}}, "from_the_gas": {"about": "Of an ideal gas that is trapped at every collision, and then either leaves or takes this step, on 15 sites a nm².", "collisions_per_site_and_s_at_10_Pa": [5800.0, 5300.0, 4900.0], "log10_chance_per_collision": {"rev-vdW-DF2": [0.0, 0.0, 0.0], "r²SCAN+rVV10": [0.0, 0.0, 0.0], "optB88-vdW": [0.0, 0.0, 0.0], "RPBE": [0.0, 0.0, 0.0], "range": [0.0, 0.0, 0.0], "range_without_RPBE": [0.0, 0.0, 0.0]}}}, "in_rev-vdW-DF2": {"apart": {"RuOF4*": "Ru to 3 Si; F to 1 Si (×3); O to 1 Si"}, "along_the_path": {"before": {"eV_against_the_top_on_the_structures_mesh": -0.04, "parting_Ru1–F5_Å": 2.21, "bonded": "Ru to 3 Si; F to 1 Si (×3); O to 1 Si"}, "top": {"eV_against_the_top_on_the_structures_mesh": 0.0, "parting_Ru1–F5_Å": 2.36, "bonded": "Ru to 3 Si; F to 1 Si (×3); O to 1 Si"}, "after": {"eV_against_the_top_on_the_structures_mesh": -1.12, "parting_Ru1–F5_Å": 3.03, "bonded": "Ru to 4 Si; F to 1 Si (×3); O to 1 Si"}}, "at_the_top": {"bonds_to_the_slab_Å": {"Ru1–Si(l)": [2.35, 2.54, 2.63], "F2–Si(l)": [1.7], "F3–Si(l)": [1.7], "F5–Si(l)": [1.67], "O6–Si(l)": [1.61]}, "own_bonds_Å": {"Ru1–F2": 2.35, "Ru1–F3": 2.21, "Ru1–F4": 1.89, "Ru1–F5": 2.36, "Ru1–O6": 2.03}, "bader_charge_e": -3.56, "bader_charges_e": {"Ru1": 0.75, "F2": -0.83, "F3": -0.82, "F4": -0.55, "F5": -0.82, "O6": -1.29}, "work_function_eV": {"the_layer_alone": 5.14, "with_it": 6.14}, "moment_of_the_cell_μB": 0.26, "wavenumbers_cm-1": "251i 79 80 110 118 143 147 168 188 189 214 261 469 484 517 548 600 748", "structure_Å": "Ru1 0.00 0.00 3.04; F2 -2.35 -0.02 3.04; F3 0.00 -2.21 3.08; F4 -0.09 0.21 4.91; F5 0.06 2.36 3.07; O6 2.02 0.07 2.94; Si(l) -1.74 -0.05 1.46; Si(l) 1.88 0.16 1.34; Si(l) 0.06 2.07 1.42; Si(l) -0.03 -2.74 1.47"}}, "notes": ["Past the top further bonds part, to give RuOF2* + 2 F*, so the path doesn't end at the equation's products."], "doubts": ["Some of these results are doubtful; see the notes after them."], "notes_on_the_results": {"doubts": ["RuOF4* moves an atom of the slab or the layer by 1.03 Å, so it doesn't simply lie on the face as that was cut.", "In rev-vdW-DF2 1 of 5 starts of RuOF4* didn't stay as they were. The lowest of those became RuOF2* + 2 F*, 1.89 eV below the given state, which may be short-lived.", "On PET-MAD 81 of 112 starts of RuOF4* broke up, so it may split as it lands. Its state is only the lowest that stayed whole.", "The top moves an atom of the slab or the layer by 0.98 Å, so it doesn't simply lie on the face as that was cut."]}, "run_times": ["a search for a fragment's layers with the learned potential PET-MAD (86 atoms): 1,168 s on 16 vCPUs (AMD EPYC).", "anneals by molecular dynamics, and relaxations with a learned potential, and not DFT (76 atoms): 113 s on one shared H100.", "relaxations with a learned potential, and not DFT (76 atoms): 2 s on one shared H100.", "rev-vdW-DF2 relaxation of a slab in our DFT code, 5 runs (76 atoms): 38 to 107 s each on 16 vCPUs (AMD EPYC, Intel Xeon).", "rev-vdW-DF2 single point on a slab in our DFT code, with a search for lower electronic states, 4 runs (76 to 82 atoms): 16 to 867 s each on 16 vCPUs (AMD EPYC, Intel Xeon).", "a search for a fragment's poses with the learned potential PET-MAD (82 atoms): 1,525 s on 16 vCPUs (AMD EPYC).", "a search for a step's saddles with the learned potential PET-MAD (82 atoms): 645 s on 16 vCPUs (AMD EPYC).", "rev-vdW-DF2 search for a saddle and its ends in our DFT code, with the learned potential PET-MAD choosing the steps (82 atoms): 4,502 s on 16 vCPUs (Intel Xeon).", "r²SCAN+rVV10 single point on a slab in our DFT code, with a search for lower electronic states, 2 runs (76 to 82 atoms): 120 to 747 s each on 16 vCPUs (AMD EPYC).", "optB88-vdW single point on a slab in our DFT code, with a search for lower electronic states, 2 runs (76 to 82 atoms): 33 to 734 s each on 16 vCPUs (AMD EPYC, Intel Xeon).", "RPBE single point on a slab in our DFT code, with a search for lower electronic states, 2 runs (76 to 82 atoms): 46 to 259 s each on 16 vCPUs (AMD EPYC).", "rev-vdW-DF2 force constants of an adsorbate by finite differences in our DFT code (82 atoms): 1,867 s on 16 vCPUs (Intel Xeon)."]}